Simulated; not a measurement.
{"formula": "Ge", "space_group": "Fd-3m", "property": "the optical frequencies, with the atoms that move in each", "method": {"name": "lattice dynamics at Γ, starting from the crystal as relaxed in vdW-DF-cx", "program": "VASP 6.6.1", "run_in": "vdW-DF-cx", "as_run": ["VASP calculated the vibrations at Γ from displacements in vdW-DF-cx, for the relaxed crystal."], "in_general": "The harmonic frequencies at the zone centre of the primitive cell are calculated in the ground state's own method and magnetic order, for a metal or an insulator. They leave out the longitudinal shift, anharmonicity and the rest of the zone, so they can't show that a crystal is stable. Against 15 or more crystals' measurements, r²SCAN's and HSE06's highest frequency was typically 2 or 3% off, more if soft. Our DFT code gives the force constants, or VASP the forces on displaced atoms, from which our own scripts take them. The scripts impose the crystal's symmetry and the acoustic sum rule, and find the modes."}, "notes": ["VASP calculated the vibrations at Γ from displacements in vdW-DF-cx, for the relaxed crystal."], "structure": {"origin_choice": 2, "cell": {"a": 5.68}, "sites": [["Ge", "8a", 0.125, 0.125, 0.125]], "relaxed_in": "vdW-DF-cx", "starting_structure": "a measured one from the Crystallography Open Database"}, "values": {"lowest_optical_vibration_at_Γ_in_cm⁻¹": 286, "highest_vibration_at_Γ_without_the_longitudinal_shift_in_cm⁻¹": 286}, "notes_on_the_results": {"notes": ["Optical vibrations at Γ in cm⁻¹: 286 (×3).", "The root mean square of all the frequencies at Γ, with the three acoustic ones as zero, is 202 cm⁻¹."]}, "run_times": {"this_calculation": ["VASP, vdW-DF-cx forces in one displaced cell for Γ phonons (2 atoms, 16×16×16 k-mesh): 90 s on 16 vCPUs (Intel Xeon)."]}}